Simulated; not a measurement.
{"subject": "Diffusion of Mg along the coincidence interface of W(001) with TiN(001)", "series": ["Solutes and the host's own atoms diffusing along the coincidence interface of W(001) with TiN(001), in which the moving element changes", "Diffusion of Mg along interfaces of W (bcc), in which the liner or cap changes"], "method": "Plane-wave PAW r²SCAN, at a cutoff of 510 eV, with no spin–orbit coupling, zero-point energy, tunnelling or entropy. The periodic cell has 143 sites and one defect, 9.0 Å from its images. Its size is fixed, as are the atoms at its second interface, 14.6 Å away through the W and 8.7 Å on the other side. The perfect crystal's cell has 128 sites, and meshes that are about as dense. A learned potential proposed the defect's forms and the hops between them, some of several atoms at once, from 4.5 Å into the W, where heights are negative, to 1.0 Å beyond the interface. The guest wasn't tried on the sites of the TiN or inside that, where it may lie lower. An optimiser of ours then relaxed on r²SCAN's forces the forms that might be lowest, and the forms and saddles of the lowest routes, aiming at 0.03 eV/Å, on 5 k-points and with a Gaussian smearing of 0.25 eV. Those runs had no spin. It passed by those of the host's hops that the potential, corrected by the case's DFT results, put about 0.3 eV or more under their route's top. For some lesser hop it found only a path that stays under the route's top, and no saddle. Hops in which atoms pass from site to site in a ring round the cell were left out. Each relaxed hop was traced from end to end, in steps that move no atom by more than about 1 Å, so a short one may have no points but its ends and its top. No frequencies were calculated. Each energy is a single point on 30 k-points, with a search for lower electronic states, extrapolated from a smearing of 0.15 eV. There the program solves a few k-points and interpolates to the rest, and the search's trials take a coarser mesh. The other methods are such single points on r²SCAN's deciding structures, on 30 k-points, scaled to their own volume of W: PBEsol (480 eV, lengths × 0.9952) and RPBE (480 eV, lengths × 1.0091). Lengths, charges and moments are r²SCAN's. A route is a chain of hops that carries Mg on without end, at least partly along the named direction, and its migration barrier is its highest point over that defect's lowest form. A guest and its vacancy or extra atom travel together, within about half the cell's width, so routes on which they part are left out. Each activation energy counts from the lowest state in its own cell, so where the interface binds the mover it can have a higher one than the crystal and still carry more. An activation energy adds the cost of forming that defect from the lowest state of Mg in the same cell, with the host's atoms taken from or given to the perfect crystal.", "known_errors": "In random cases without a gap, a second search, twice as hard and on another potential, changed the easiest direction's value by 0.03 eV on average (2% of the mean value), and by over 0.1 eV in 4 of 32, and the other direction's by 0.02 eV on average (1% of the mean value), and by over 0.1 eV in 3 of 32. In tests, mostly of metals' grain boundaries, a new search in a cell of about twice the area changed the easiest direction's value by 0.15 eV on average (8% of the mean value), and by over 0.1 eV in 7 of 12, and the other direction's by 0.13 eV on average (6% of the mean value), and by over 0.1 eV in 3 of 11. One ordered boundary or interface at 0 K isn't a real one, which is more disordered and has many routes.", "lab_check": "This sort missed its lab check, of activation energies along wires' interfaces. Differences between liners or caps were off by 0.39 eV, or 128% of their measured size. Real liners and caps are often amorphous, and ours are crystals.", "clean_interface": {"method": "r²SCAN", "surface_cells_of_wire_and_partner": [8, 9], "angle_between_their_shortest_lattice_vectors_deg": 45.0, "wire_strain_percent": 0, "partner_principal_strains_percent": [-0.2, -0.2], "wire_thickness_A": 14.6, "partner_thickness_A": 8.7, "wire_atoms_in_a_full_layer": 8, "wire_atoms_added_at_the_interface": -1, "wires_outer_layers": [{"atoms": 7, "spacing_from_the_partners_first_layer_A": 2.14}], "pairs_across_the_interface": {"W-N": {"shortest_A": 2.17, "within_2.8_A": {"pairs_per_nm2": 8.7, "mean_A": 2.23}}, "W-Ti": {"shortest_A": 2.57, "within_3.86_A": {"pairs_per_nm2": 39.8, "mean_A": 3.21}}}, "work_of_separation_J_m2": 2.54, "parted_face": "The faces keep the interface's own arrangement or number of atoms, so they aren't both perfect.", "work_of_adhesion_against_a_perfect_face_J_m2": 2.47, "work_of_parting_one_layer_within_the_wire_J_m2": 5.62, "found_by": "learned potentials' searches over translations and the number of the wire's atoms, with the lowest forms relaxed in r²SCAN. The orientation and termination were chosen, and the interface was kept sharp."}, "in_the_perfect_crystal": [{"defect": "Mg on a site", "searched": {"PET-MAD": {"starts": 5, "forms": 1}, "r²SCAN": {"forms": 1}}, "forms": [{"form": "A", "Mg": {"neighbours_A": {"W": [2.78, 2.78, 2.78, 2.78, 2.78, 2.78, 2.78, 2.78, 3.14, 3.14, 3.14, 3.14, 3.14, 3.14]}, "next_atom_beyond_those_A": 4.49, "Voronoi_volume_A3": 16.3, "from_the_nearest_W_site_A": 0.0, "Bader_charge_e": 1.59}, "over_the_lowest_form_eV": {"r²SCAN": 0.0}}], "lowest_form_over_the_lowest_state_of_Mg_here_eV": {"r²SCAN": 0.0, "PBEsol": 0.0, "RPBE": 0.0}}, {"defect": "Mg in place of W, with one W vacancy", "searched": {"PET-MAD": {"starts": 25, "forms": 6, "paths": 14}, "r²SCAN": {"forms": 2, "paths": 2}}, "forms": [{"form": "A", "Mg": {"neighbours_A": {"W": [2.75, 2.75, 2.75, 2.83, 2.83, 2.83, 2.95, 3.03, 3.03, 3.03, 3.26, 3.26, 3.26]}, "next_atom_beyond_those_A": 4.28, "Voronoi_volume_A3": 18.3, "from_the_nearest_W_site_A": 0.2, "Bader_charge_e": 1.58}, "emptiest_W_site_before_it_was_emptied": {"neighbours_A": {"W": [2.74, 2.74, 2.74, 2.74, 2.74, 2.74, 2.74, 2.74, 3.17, 3.17, 3.17, 3.17, 3.17, 3.17]}, "next_atom_beyond_those_A": 4.48, "Voronoi_volume_A3": 15.9}, "nearest_atom_to_that_site_now_A": 2.54, "Mg_to_that_A": 2.54, "over_the_lowest_form_eV": {"r²SCAN": 0.0}}, {"form": "B", "Mg": {"neighbours_A": {"W": [2.78, 2.78, 2.79, 2.79, 2.79, 2.79, 2.79, 2.79, 3.13, 3.13, 3.13, 3.14, 3.15, 3.15]}, "next_atom_beyond_those_A": 4.47, "Voronoi_volume_A3": 16.3, "from_the_nearest_W_site_A": 0.01, "Bader_charge_e": 1.59}, "emptiest_W_site_before_it_was_emptied": {"neighbours_A": {"W": [2.74, 2.74, 2.74, 2.74, 2.74, 2.74, 2.74, 2.74, 3.17, 3.17, 3.17, 3.17, 3.17, 3.17]}, "next_atom_beyond_those_A": 4.48, "Voronoi_volume_A3": 15.9}, "nearest_atom_to_that_site_now_A": 2.69, "Mg_to_that_A": 4.47, "over_the_lowest_form_eV": {"r²SCAN": 0.24}}], "lowest_form_over_the_lowest_state_of_Mg_here_eV": {"r²SCAN": 3.39, "PBEsol": 3.26, "RPBE": 3.04}, "main_hops": [{"hop": 1, "between_forms": ["A", "A"], "atoms_that_move_A": [["Mg", 2.34]], "Mg_at_the_top": {"neighbours_A": {"W": [2.7, 2.7, 2.7, 2.7, 2.7, 2.7]}, "next_atom_beyond_those_A": 3.4, "Voronoi_volume_A3": 19.9, "Bader_charge_e": 1.56}, "top_over_its_two_ends_eV": {"r²SCAN": [0.68, 0.68]}, "top_over_the_lowest_form_eV": {"r²SCAN": 0.68}}, {"hop": 2, "between_forms": ["A", "B"], "atoms_that_move_A": [["W", 2.66]], "W_at_the_top": {"neighbours_A": {"W": [2.67, 2.67, 2.67, 2.69, 2.69, 2.7]}, "next_atom_beyond_those_A": 3.22, "Voronoi_volume_A3": 19.4, "Bader_charge_e": 0.03}, "top_over_its_two_ends_eV": {"r²SCAN": [1.93, 1.68]}, "top_over_the_lowest_form_eV": {"r²SCAN": 1.93}}], "lowest_route_in_any_direction": {"hops_in_a_repeat": 7, "repeat_A": 2.74, "highest_hop": 2, "migration_barrier_eV": {"r²SCAN": 1.93, "PBEsol": 1.78, "RPBE": 1.7}}}, {"defect": "Mg as an interstitial, or on a site beside an interstitial W atom", "not_calculated": "The learned potential put this defect's forms, and any routes that it found, over 1 eV above another's."}], "at_the_interface": [{"defect": "Mg on a site", "searched": {"PET-MAD": {"starts": 39, "forms": 23}, "r²SCAN": {"forms": 5}}, "forms": [{"form": "A", "Mg": {"height_A": -1.06, "neighbours_A": {"N": [2.59, 2.76], "Ti": [2.66, 2.72], "W": [2.73, 2.73, 2.77, 2.78, 3.09, 3.12, 3.16, 3.22, 3.26]}, "next_atom_beyond_those_A": 3.75, "Voronoi_volume_A3": 16.5, "from_the_nearest_W_site_A": 0.14, "Bader_charge_e": 1.55}, "over_the_lowest_form_eV": {"r²SCAN": 0.0}}], "lowest_form_over_the_lowest_state_of_Mg_here_eV": {"r²SCAN": 0.0, "PBEsol": 0.0, "RPBE": 0.0}}, {"defect": "Mg in place of W, with one W vacancy", "searched": {"PET-MAD": {"starts": 292, "forms": 259, "paths": 427}, "r²SCAN": {"forms": 33, "paths": 9, "further_tops_looked_at": 9}}, "forms": [{"form": "A", "Mg": {"height_A": -1.02, "neighbours_A": {"N": [2.22], "Ti": [2.63, 2.88], "W": [2.68, 2.7, 2.88, 2.88]}, "next_atom_beyond_those_A": 3.06, "Voronoi_volume_A3": 17.3, "from_the_nearest_W_site_A": 0.08, "Bader_charge_e": 1.55}, "emptiest_W_site_before_it_was_emptied": {"height_A": -1.08, "neighbours_A": {"N": [2.17], "W": [2.55, 2.55], "Ti": [2.57]}, "next_atom_beyond_those_A": 2.88, "Voronoi_volume_A3": 16.2}, "nearest_atom_to_that_site_now_A": 2.29, "Mg_to_that_A": 4.01, "over_the_lowest_form_eV": {"r²SCAN": 0.0}}, {"form": "B", "Mg": {"height_A": -1.04, "neighbours_A": {"N": [2.33, 2.9], "Ti": [2.65, 2.77], "W": [2.72, 2.72, 2.82, 2.85, 3.09]}, "next_atom_beyond_those_A": 3.13, "Voronoi_volume_A3": 17.1, "from_the_nearest_W_site_A": 0.08, "Bader_charge_e": 1.54}, "emptiest_W_site_before_it_was_emptied": {"height_A": -1.08, "neighbours_A": {"N": [2.17], "W": [2.55, 2.55], "Ti": [2.57]}, "next_atom_beyond_those_A": 2.88, "Voronoi_volume_A3": 16.2}, "nearest_atom_to_that_site_now_A": 2.34, "Mg_to_that_A": 3.05, "over_the_lowest_form_eV": {"r²SCAN": 0.02}}, {"form": "C", "Mg": {"height_A": -1.0, "neighbours_A": {"N": [2.13]}, "next_atom_beyond_those_A": 2.71, "Voronoi_volume_A3": 17.3, "from_the_nearest_W_site_A": 0.13, "Bader_charge_e": 1.56}, "emptiest_W_site_before_it_was_emptied": {"height_A": -1.08, "neighbours_A": {"N": [2.17], "W": [2.55, 2.55], "Ti": [2.57]}, "next_atom_beyond_those_A": 2.88, "Voronoi_volume_A3": 16.2}, "nearest_atom_to_that_site_now_A": 2.3, "Mg_to_that_A": 5.8, "over_the_lowest_form_eV": {"r²SCAN": 0.04}}, {"form": "D", "Mg": {"height_A": -1.04, "neighbours_A": {"N": [2.34, 2.91], "Ti": [2.67, 2.74], "W": [2.72, 2.74, 2.78, 2.84, 3.08]}, "next_atom_beyond_those_A": 3.17, "Voronoi_volume_A3": 17.1, "from_the_nearest_W_site_A": 0.08, "Bader_charge_e": 1.54}, "emptiest_W_site_before_it_was_emptied": {"height_A": -1.07, "neighbours_A": {"N": [2.18], "W": [2.58, 2.61, 2.76, 2.85], "Ti": [2.62, 2.94]}, "next_atom_beyond_those_A": 3.12, "Voronoi_volume_A3": 16.4}, "nearest_atom_to_that_site_now_A": 2.33, "Mg_to_that_A": 3.21, "over_the_lowest_form_eV": {"r²SCAN": 0.32}}, {"form": "E", "Mg": {"height_A": -2.15, "neighbours_A": {"W": [2.86, 2.87, 2.88, 2.93, 3.0, 3.02, 3.05, 3.07, 3.15, 3.26, 3.32, 3.56], "N": [3.34]}, "next_atom_beyond_those_A": 3.68, "Voronoi_volume_A3": 20.8, "from_the_nearest_W_site_A": 0.48, "Bader_charge_e": 1.58}, "emptiest_W_site_before_it_was_emptied": {"height_A": -1.05, "neighbours_A": {"N": [2.38, 2.9], "W": [2.61, 2.72, 2.77, 2.79, 3.05, 3.11], "Ti": [2.62, 2.67]}, "next_atom_beyond_those_A": 3.16, "Voronoi_volume_A3": 15.7}, "nearest_atom_to_that_site_now_A": 2.16, "Mg_to_that_A": 2.16, "over_the_lowest_form_eV": {"r²SCAN": 0.67}}], "lowest_form_over_the_lowest_state_of_Mg_here_eV": {"r²SCAN": 0.67, "PBEsol": 0.85, "RPBE": 0.57}, "main_hops": [{"hop": 1, "between_forms": ["D", "E"], "atoms_that_move_A": [["W", 3.26], ["Mg", 2.12]], "Mg_at_the_top": {"height_A": -1.13, "neighbours_A": {"N": [2.36, 3.11], "Ti": [2.71, 2.84], "W": [2.72, 2.74, 2.81, 2.92, 3.0, 3.14]}, "next_atom_beyond_those_A": 3.4, "Voronoi_volume_A3": 18.0, "Bader_charge_e": 1.53}, "top_over_its_two_ends_eV": {"r²SCAN": [2.7, 2.36]}, "top_over_the_lowest_form_eV": {"r²SCAN": 3.03}}], "lowest_route_along_[010]": {"hops_in_a_repeat": 14, "repeat_A": {"[010]": 6.34, "[-100]": 6.34}, "highest_hop": 1, "migration_barrier_eV": {"r²SCAN": 3.03, "PBEsol": 2.89, "RPBE": 2.77}}, "lowest_route_along_[-100]": {"hops_in_a_repeat": 14, "repeat_A": {"[010]": 6.34, "[-100]": 6.34}, "highest_hop": 1, "migration_barrier_eV": {"r²SCAN": 3.03, "PBEsol": 2.89, "RPBE": 2.77}}}, {"defect": "Mg as an interstitial, or on a site beside an interstitial W atom", "searched": {"PET-MAD": {"starts": 336, "forms": 75, "paths": 351}, "r²SCAN": {"forms": 14, "paths": 11, "further_tops_looked_at": 5}}, "forms": [{"form": "A", "Mg": {"height_A": -1.28, "neighbours_A": {"Ti": [2.55], "W": [2.65, 2.65, 2.68, 2.68, 2.89, 2.94, 3.0, 3.0, 3.09], "N": [2.87, 3.12, 3.12]}, "next_atom_beyond_those_A": 3.35, "Voronoi_volume_A3": 16.2, "from_the_nearest_W_site_A": 2.55, "Bader_charge_e": 1.48}, "over_the_lowest_form_eV": {"r²SCAN": 0.0}}, {"form": "B", "Mg": {"height_A": -1.05, "neighbours_A": {"N": [2.36, 3.03], "Ti": [2.61, 2.94], "W": [2.7, 2.71, 2.84, 2.84, 2.98]}, "next_atom_beyond_those_A": 3.15, "Voronoi_volume_A3": 16.7, "from_the_nearest_W_site_A": 0.13, "Bader_charge_e": 1.55}, "W_atom_farthest_off_a_site": {"height_A": -1.29, "neighbours_A": {"Ti": [2.56], "W": [2.57, 2.58, 2.73, 2.74, 2.74, 2.98, 3.08], "N": [2.6, 3.15], "Mg": [2.98]}, "next_atom_beyond_those_A": 3.26, "Voronoi_volume_A3": 15.9, "from_the_nearest_W_site_A": 2.35}, "Mg_to_that_A": 2.98, "host_atoms_well_off_their_sites": 1, "over_the_lowest_form_eV": {"r²SCAN": 0.41}}, {"form": "C", "Mg": {"height_A": -0.72, "neighbours_A": {"N": [2.01]}, "next_atom_beyond_those_A": 2.46, "Voronoi_volume_A3": 15.2, "from_the_nearest_W_site_A": 1.01, "Bader_charge_e": 1.55}, "W_atom_farthest_off_a_site": {"height_A": -0.61, "neighbours_A": {"N": [1.93]}, "next_atom_beyond_those_A": 2.44, "Voronoi_volume_A3": 14.0, "from_the_nearest_W_site_A": 1.74}, "Mg_to_that_A": 2.63, "host_atoms_well_off_their_sites": 1, "over_the_lowest_form_eV": {"r²SCAN": 1.37}}, {"form": "D", "Mg": {"height_A": -0.67, "neighbours_A": {"N": [1.99]}, "next_atom_beyond_those_A": 2.44, "Voronoi_volume_A3": 15.0, "from_the_nearest_W_site_A": 1.52, "Bader_charge_e": 1.54}, "host_atoms_well_off_their_sites": 1, "over_the_lowest_form_eV": {"r²SCAN": 1.53}}, {"form": "E", "Mg": {"height_A": -0.81, "neighbours_A": {"N": [2.01]}, "next_atom_beyond_those_A": 2.48, "Voronoi_volume_A3": 17.2, "from_the_nearest_W_site_A": 1.01, "Bader_charge_e": 1.52}, "W_atom_farthest_off_a_site": {"height_A": -1.11, "neighbours_A": {"N": [2.28], "W": [2.51, 2.52], "Ti": [2.52]}, "next_atom_beyond_those_A": 2.95, "Voronoi_volume_A3": 16.8, "from_the_nearest_W_site_A": 2.17}, "Mg_to_that_A": 3.94, "host_atoms_well_off_their_sites": 2, "over_the_lowest_form_eV": {"r²SCAN": 2.61}}], "lowest_form_over_the_lowest_state_of_Mg_here_eV": {"r²SCAN": 0.46, "PBEsol": 0.34, "RPBE": 0.53}, "main_hops": [{"hop": 1, "between_forms": ["D", "B"], "atoms_that_move_A": [["W", 2.87], ["Mg", 2.3], ["W", 1.26]], "Mg_at_the_top": {"height_A": -0.68, "neighbours_A": {"N": [2.02]}, "next_atom_beyond_those_A": 2.43, "Voronoi_volume_A3": 15.0, "Bader_charge_e": 1.52}, "top_over_its_two_ends_eV": {"r²SCAN": [1.35, 2.46]}, "top_over_the_lowest_form_eV": {"r²SCAN": 2.88}}, {"hop": 2, "between_forms": ["C", "E"], "atoms_that_move_A": [["W", 2.18]], "W_at_the_top": {"height_A": -0.88, "neighbours_A": {"N": [2.05]}, "next_atom_beyond_those_A": 2.51, "Voronoi_volume_A3": 17.9, "Bader_charge_e": 0.05}, "top_over_its_two_ends_eV": {"r²SCAN": [1.6, 0.36]}, "top_over_the_lowest_form_eV": {"r²SCAN": 2.98}}], "lowest_route_along_[010]": {"hops_in_a_repeat": 8, "repeat_A": {"[010]": 6.34, "[-100]": 6.34}, "highest_hop": 2, "migration_barrier_eV": {"r²SCAN": 2.98, "PBEsol": 2.91, "RPBE": 2.76}}, "lowest_route_along_[-100]": {"hops_in_a_repeat": 8, "repeat_A": {"[010]": 6.34, "[-100]": 6.34}, "highest_hop": 2, "migration_barrier_eV": {"r²SCAN": 2.98, "PBEsol": 2.91, "RPBE": 2.76}}}], "result": {"in the perfect crystal": {"carried_in_r²SCAN_by": "Mg in place of W, with one W vacancy", "activation_energy_eV": {"r²SCAN": 5.31, "PBEsol": 5.04, "RPBE": 4.74}}, "along [010]": {"carried_in_r²SCAN_by": "Mg as an interstitial, or on a site beside an interstitial W atom", "activation_energy_eV": {"r²SCAN": 3.44, "PBEsol": 3.25, "RPBE": 3.29}}, "along [-100]": {"carried_in_r²SCAN_by": "Mg as an interstitial, or on a site beside an interstitial W atom", "activation_energy_eV": {"r²SCAN": 3.44, "PBEsol": 3.25, "RPBE": 3.29}}, "segregation_energy_eV_negative_if_bound": {"r²SCAN": -1.32, "PBEsol": -1.26, "RPBE": -1.29}, "easiest_top_over_the_lowest_state_in_the_perfect_crystal_eV": {"r²SCAN": 2.12, "PBEsol": 1.99, "RPBE": 2.0}, "easiest_direction_less_the_perfect_crystal_eV": {"r²SCAN": -1.87, "PBEsol": -1.78, "RPBE": -1.45}, "agreement": "The methods agree on the sign. In r²SCAN, PBEsol and RPBE the activation energy is lower along the interface. They span 0.42 eV, or 22% of the largest.", "with_the_segregation_energy_counted": {"about": "That difference plus the segregation energy is the change in the activation energy of the flux of Mg, while it's dilute and in equilibrium with the perfect crystal. A strongly bound one soon fills its sites, and then gains less.", "easiest_direction_less_the_perfect_crystal_eV": {"r²SCAN": -3.19, "PBEsol": -3.05, "RPBE": -2.74}, "agreement": "The methods agree on the sign. In r²SCAN, PBEsol and RPBE that flux has a lower activation energy along the interface. They span 0.45 eV, or 14% of the largest."}, "log10_rates": {"about": "The common logarithm of (kT/h) exp(−E/kT), per second, with that activation energy as E. The prefactor is assumed, and entropies and correlation are left out, so it may be off by a few powers of ten.", "at_100_C": {"easiest direction": {"r²SCAN": -33.6, "PBEsol": -31.0, "RPBE": -31.5, "spread": 2.6}, "perfect crystal": {"r²SCAN": -58.8, "PBEsol": -55.2, "RPBE": -51.1, "spread": 7.7}}, "at_400_C": {"easiest direction": {"r²SCAN": -12.6, "PBEsol": -11.2, "RPBE": -11.5, "spread": 1.4}, "perfect crystal": {"r²SCAN": -26.6, "PBEsol": -24.6, "RPBE": -22.3, "spread": 4.3}}}}, "structures": {"of": "Mg as an interstitial, or on a site beside an interstitial W atom, at the interface, relaxed in r²SCAN", "cell_A": [[6.3378, 6.3378, 0.0], [-6.3378, 6.3378, 0.0], [-0.3245, -0.1591, 23.2528]], "interface_at_z_A": 11.63, "symbols": "Ti N Ti N Ti N Ti N Ti N Ti N Ti N Ti N Ti N W W W W W W W W Ti N Ti N Ti N Ti N Ti N Ti N Ti N Ti N Ti N Ti N Ti N Ti N Ti N Ti N Ti N Ti N Ti N Ti N Ti N Ti N Ti N Ti N Ti N Ti N Ti N Ti N Ti N W W W W W W W W W W W W W W W W W W W W W W W W W W W W W W W W W W W W W W W W W W W W W W W W W W W W W W W W W W W W W W W Mg", "lowest_form_A": [[6.41, -4.27, 19.05], [-0.03, -0.02, 19.1], [2.07, -0.14, 19.0], [2.14, -2.21, 19.09], [4.22, -2.2, 18.96], [4.22, -4.28, 18.87], [10.56, -0.16, 19.13], [4.22, 4.1, 19.36], [6.41, 4.2, 19.0], [6.3, 1.95, 19.12], [8.38, 2.06, 19.04], [8.47, -0.02, 19.1], [8.36, -2.13, 18.97], [2.14, 1.96, 19.13], [4.22, 2.05, 19.14], [4.22, -0.14, 18.91], [6.37, -0.15, 19.0], [6.3, -2.21, 19.07], [5.82, -5.66, 21.23], [5.84, -2.35, 21.23], [2.57, -2.35, 21.23], [2.66, 0.99, 21.28], [9.19, -2.43, 21.35], [8.93, 0.67, 21.23], [5.76, 1.0, 21.26], [5.55, 3.93, 21.37], [6.39, 2.07, 12.77], [6.31, -0.06, 12.59], [8.38, -0.15, 12.71], [8.49, -2.21, 12.64], [4.27, 4.13, 12.79], [4.25, 2.06, 12.85], [4.25, -0.14, 12.67], [4.19, -2.2, 12.53], [6.36, -2.2, 12.88], [6.31, -4.35, 12.59], [2.05, 2.08, 12.71], [2.16, -0.02, 12.67], [2.05, -2.2, 12.78], [8.5, 1.95, 12.67], [4.25, -4.27, 12.67], [10.59, -0.13, 12.84], [0.05, -0.15, 12.78], [6.33, 4.13, 12.69], [6.33, -0.07, 14.79], [6.34, -2.2, 14.82], [8.48, -2.21, 14.85], [2.11, 2.02, 14.84], [4.21, 1.98, 14.8], [4.23, -0.1, 14.79], [4.2, -2.21, 14.76], [4.23, -4.31, 14.79], [6.33, -4.34, 14.78], [0.0, -0.09, 14.85], [2.15, -0.06, 14.8], [2.11, -2.2, 14.82], [8.49, 1.99, 14.79], [8.45, -0.1, 14.83], [10.54, -0.05, 14.79], [4.23, 4.13, 14.88], [6.33, 4.13, 14.86], [6.34, 2.02, 14.85], [6.32, -2.22, 16.87], [6.35, -4.32, 16.93], [2.14, 2.02, 17.0], [2.11, -0.09, 16.92], [4.23, -0.04, 16.96], [4.22, -2.2, 16.89], [4.23, -4.36, 16.97], [10.56, -0.11, 16.98], [-0.03, -0.06, 16.97], [6.34, 4.13, 16.95], [2.12, -2.22, 16.91], [8.44, 2.02, 16.92], [8.48, -0.06, 16.97], [8.45, -2.2, 16.94], [4.23, 4.12, 17.03], [4.22, 2.04, 16.99], [6.3, 2.01, 16.99], [6.34, -0.09, 16.92], [7.35, -3.94, 22.75], [7.36, -0.79, 22.74], [4.2, -0.78, 22.71], [4.2, 2.36, 22.89], [10.54, -0.75, 22.83], [4.2, -3.95, 22.71], [7.39, 2.4, 22.76], [1.04, -0.79, 22.74], [9.26, -2.2, 1.14], [9.27, 0.98, 1.11], [6.12, 0.95, 1.12], [6.12, 4.14, 1.14], [6.11, -5.36, 1.11], [6.1, -2.2, 1.1], [2.95, -2.2, 1.1], [2.93, 0.95, 1.12], [10.85, -0.61, 2.7], [4.52, -3.78, 2.66], [7.69, 2.55, 2.68], [1.35, -0.62, 2.68], [7.68, -3.79, 2.68], [7.68, -0.62, 2.68], [4.52, -0.63, 2.66], [4.52, 2.55, 2.72], [9.27, 0.97, 4.26], [2.93, -2.2, 4.25], [6.1, 4.13, 4.27], [6.1, -5.37, 4.26], [6.1, -2.2, 4.26], [6.1, 0.96, 4.26], [2.93, 0.96, 4.27], [9.27, -2.2, 4.27], [4.51, -3.79, 5.81], [4.51, -0.62, 5.81], [1.33, -0.62, 5.85], [7.68, -3.79, 5.83], [7.68, -0.62, 5.83], [7.67, 2.55, 5.85], [4.51, 2.55, 5.87], [10.84, -0.62, 5.86], [6.1, -2.2, 7.4], [6.09, 0.98, 7.4], [2.91, 0.96, 7.41], [9.27, -2.2, 7.41], [9.25, 0.96, 7.41], [2.91, -2.2, 7.39], [6.08, 4.13, 7.42], [6.09, -5.39, 7.4], [7.7, -0.58, 8.99], [7.65, 2.58, 9.04], [4.49, 2.54, 9.07], [10.83, -0.62, 9.07], [4.49, -3.81, 8.93], [4.49, -0.6, 8.93], [1.31, -0.65, 9.04], [7.7, -3.82, 8.99], [9.2, 1.11, 10.55], [3.17, -2.21, 10.47], [6.09, 4.13, 10.54], [6.02, -5.2, 10.51], [6.02, 0.79, 10.51], [2.86, 0.81, 10.56], [9.14, -2.2, 10.52], [6.05, -2.2, 10.34]], "top_of_the_easiest_route_A": [[6.41, -4.27, 19.05], [-0.03, -0.02, 19.1], [2.07, -0.14, 19.0], [2.14, -2.21, 19.09], [4.22, -2.2, 18.96], [4.22, -4.28, 18.87], [10.56, -0.16, 19.13], [4.22, 4.1, 19.36], [6.41, 4.2, 19.0], [6.3, 1.95, 19.12], [8.38, 2.06, 19.04], [8.47, -0.02, 19.1], [8.36, -2.13, 18.97], [2.14, 1.96, 19.13], [4.22, 2.05, 19.14], [4.22, -0.14, 18.91], [6.37, -0.15, 19.0], [6.3, -2.21, 19.07], [5.82, -5.66, 21.23], [5.84, -2.35, 21.23], [2.57, -2.35, 21.23], [2.66, 0.99, 21.28], [9.19, -2.43, 21.35], [8.93, 0.67, 21.23], [5.76, 1.0, 21.26], [5.55, 3.93, 21.37], [6.22, 1.93, 12.73], [6.26, -0.2, 12.74], [8.35, -0.2, 12.84], [8.44, -2.31, 12.72], [4.22, 3.94, 12.77], [4.12, 1.85, 12.64], [4.14, -0.22, 12.79], [4.08, -2.28, 12.62], [6.32, -2.39, 12.69], [6.3, -4.45, 12.62], [2.04, 1.94, 12.78], [2.03, -0.2, 12.85], [1.97, -2.32, 12.82], [8.34, 1.93, 12.84], [4.17, -4.3, 12.75], [10.53, -0.18, 12.94], [0.02, -0.22, 12.88], [6.28, 4.04, 12.65], [6.29, -0.17, 14.79], [6.3, -2.27, 14.81], [8.43, -2.27, 14.85], [2.07, 1.95, 14.86], [4.16, 1.94, 14.82], [4.18, -0.17, 14.83], [4.17, -2.28, 14.78], [4.18, -4.38, 14.83], [6.29, -4.38, 14.79], [-0.04, -0.16, 14.91], [2.09, -0.16, 14.88], [2.06, -2.28, 14.86], [8.4, 1.94, 14.86], [8.4, -0.17, 14.88], [10.51, -0.16, 14.87], [4.18, 4.05, 14.88], [6.27, 4.04, 14.86], [6.28, 1.94, 14.83], [6.3, -2.25, 16.93], [6.33, -4.35, 16.94], [2.12, 1.99, 16.99], [2.09, -0.12, 16.96], [4.21, -0.07, 16.96], [4.2, -2.24, 16.9], [4.22, -4.38, 16.97], [10.54, -0.14, 17.0], [-0.05, -0.1, 16.98], [6.31, 4.09, 16.96], [2.1, -2.26, 16.94], [8.41, 1.99, 16.96], [8.45, -0.1, 16.98], [8.43, -2.24, 16.94], [4.2, 4.08, 17.05], [4.2, 2.0, 16.98], [6.27, 1.98, 16.98], [6.32, -0.13, 16.92], [7.38, -3.91, 22.74], [7.38, -0.75, 22.73], [4.23, -0.74, 22.7], [4.22, 2.4, 22.88], [10.56, -0.71, 22.81], [4.23, -3.92, 22.7], [7.41, 2.43, 22.73], [1.07, -0.75, 22.73], [9.31, -2.13, 1.12], [9.32, 1.05, 1.09], [6.16, 1.01, 1.1], [6.17, 4.21, 1.11], [6.16, -5.3, 1.09], [6.14, -2.14, 1.09], [3.0, -2.13, 1.08], [2.97, 1.01, 1.1], [10.93, -0.52, 2.65], [4.59, -3.69, 2.64], [7.77, 2.65, 2.64], [1.42, -0.52, 2.65], [7.75, -3.69, 2.65], [7.75, -0.52, 2.65], [4.59, -0.53, 2.63], [4.59, 2.65, 2.68], [9.36, 1.09, 4.23], [3.02, -2.07, 4.22], [6.19, 4.27, 4.22], [6.19, -5.24, 4.22], [6.19, -2.07, 4.23], [6.2, 1.09, 4.22], [3.02, 1.1, 4.22], [9.35, -2.08, 4.23], [4.62, -3.63, 5.81], [4.63, -0.45, 5.77], [1.46, -0.45, 5.79], [7.78, -3.62, 5.79], [7.79, -0.46, 5.77], [7.81, 2.7, 5.75], [4.62, 2.71, 5.79], [10.95, -0.46, 5.76], [6.21, -2.01, 7.4], [6.24, 1.17, 7.34], [3.05, 1.17, 7.36], [9.37, -2.06, 7.36], [9.41, 1.18, 7.39], [3.07, -2.0, 7.36], [6.26, 4.31, 7.3], [6.26, -5.17, 7.36], [7.87, -0.37, 8.89], [7.76, 2.92, 8.78], [4.69, 2.78, 8.99], [11.1, -0.52, 8.71], [4.66, -3.62, 9.08], [4.63, -0.34, 8.83], [1.54, -0.36, 9.02], [7.77, -3.59, 8.95], [10.46, -0.05, 11.01], [3.34, -1.87, 10.53], [6.24, 4.41, 10.49], [6.34, -5.04, 10.56], [6.21, -0.7, 10.75], [3.37, 1.25, 10.55], [8.94, -2.07, 10.62], [8.43, 1.7, 10.83]]}, "run_times": ["search for forms and paths on the learned potential PET-MAD, 31 runs (127 to 144 atoms): 1 to 3,265 s each on 8 vCPUs (AMD EPYC 9755).", "search for forms and paths on the learned potential PET-MAD, 2 runs (142 to 144 atoms): 5,433 to 5,468 s each on 16 vCPUs (AMD EPYC 9755).", "force constants on the learned potential PET-MAD, from which DFT's optimiser starts, 19 runs (142 to 144 atoms): 40 to 556 s each on 8 vCPUs (AMD EPYC 9755).", "r²SCAN relaxations of forms, paths and saddles in the DFT code, 27 runs (142 to 144 atoms): 11 to 452 s each on one H100.", "r²SCAN single point, with a search for lower electronic states, in the DFT code, 19 runs (127 to 144 atoms): 34 to 54 s each on one H100.", "PBEsol stresses of the perfect crystal, for its lattice, in the DFT code (1 atoms): 4 s on 16 vCPUs (AMD EPYC).", "PBEsol single point, with a search for lower electronic states, in the DFT code, 9 runs (127 to 144 atoms): 15 to 31 s each on one H100.", "RPBE stresses of the perfect crystal, for its lattice, in the DFT code (1 atoms): 5 s on 16 vCPUs (AMD EPYC).", "RPBE single point, with a search for lower electronic states, in the DFT code, 9 runs (127 to 144 atoms): 15 to 28 s each on one H100.", "r²SCAN single point, with a search for lower electronic states, in the DFT code, 2 runs (128 to 143 atoms): 710 to 775 s each on 16 vCPUs (Intel Xeon).", "PBEsol single point, with a search for lower electronic states, in the DFT code, 2 runs (128 to 143 atoms): 151 to 383 s each on 16 vCPUs (Intel Xeon).", "RPBE single point, with a search for lower electronic states, in the DFT code, 2 runs (128 to 143 atoms): 161 to 358 s each on 16 vCPUs (AMD EPYC 9R45, Intel Xeon).", "r²SCAN relaxations of forms, paths and saddles in the DFT code, 5 runs (127 to 128 atoms): 488 to 1,048 s each on 8 vCPUs (AMD EPYC 9755)."]}